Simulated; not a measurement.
{"material": "amorphous SiO₂/largely crystalline HfO₂ with an oxide layer of Po, at 3.6×10¹⁴ cations/cm²", "family": "thinner and thicker dipole layers between amorphous silica and largely crystalline hafnia", "design": {"dopant": "Po", "codopant": null, "share": 50, "cations": 4}, "added_cations_1e14_per_cm2": {"Po": 3.63}, "method": "Learned potentials made this structure. NEP89 quenched the two films, and PET-MAD relaxed them, and then, with every mass set to 25 u, melted the middle of the stack at 5000 K, held it at 3200 K for 4.5 ps, cooled it to 1400 K in 9 ps and then to 100 K, and relaxed it. r²SCAN at 500 eV (PAW, Γ point, dipole correction) then relaxed it for up to 12 steps, towards 0.12 eV/Å. Atoms tagged 0 stayed where the potentials put them, and those tagged 2 moved as one body. The undoped stacks' and crystalline oxides' values were calculated beforehand in the DFT code, with the same PAW files. A threshold shift is the vacuum step of a blank, which is the same stack with a layer of HfO₂, less this stack's. The blank's layer has as many cations as this one. What HSE06 adds to the blank is taken from a blank with eight. No cell was tested for whether bonds still join the silica to the hafnia.", "check_against_measurements": "At this dose the method failed its check. With La, Al and Y, mean shifts from the blank were 0.165 V off, where predicting no shift gives 0.166, though the three came out in the measured order. From the stack with no layer, which wasn't the check's zero, they were 0.05 V off. The measured values were interpolated or scaled from other doses, and the other elements and quantities are unchecked at this one. No measured shift was compared for Po.", "limits": "There is no silicon channel, gate metal or fixed charge, and the layer was put at the interface by hand. The potentials have no explicit long-range electrostatics. PET-MAD's energies favour large dipoles more than r²SCAN's do, so it probably exaggerates differences between layers. The slab's free faces can set its gap. The melt's height is fixed by an assumed volume for each oxide, which the added thickness mostly repeats.", "note": "This is one small glass. Its step scatters from glass to glass by 0.6 to 1.2 V, depending on the layer, so only the mean of many is a prediction. A state's shares are as the DFT code divides it among the atoms, and another division would give other shares.", "zero_of_the_shifts": "The blank only adds HfO₂ to HfO₂, which should shift nothing, yet its vacuum step lies 0.21 ± 0.05 V from that of the stack with no layer, for an unknown cause. So the zero of these shifts is unsure by about that much, and those from the blank were mostly more negative than the measured ones.", "threshold_shift_of_all_cells_V": {"mean": -0.795, "standard_error": 0.072, "cells": 125, "mean_from_the_stack_with_no_layer": -0.567}, "r2SCAN": {"vacuum_step_hafnia_less_silica_eV": -1.221, "slab_gap_eV": 2.63, "highest_filled_state_shares": {"O": 0.95, "Si": 0.0, "Hf": 0.05, "Po": 0.0}, "lowest_empty_state_shares": {"O": 0.47, "Si": 0.03, "Hf": 0.0, "Po": 0.5}, "threshold_shift_V": 0.102, "largest_force_left_eV_per_angstrom": 0.238, "dopants": {"Po": {"effective_coordination_number": 3.97, "oxygen_bond_angstrom": 2.107, "share_of_its_oxygens_on_Si": 0.4, "share_of_its_oxygens_on_Hf": 0.6}}, "Si_O_Si_bridges": 43, "oxygens_on_one_Si": 10, "O_O_bonds": 0}, "HSE06_on_that_structure": {"vacuum_step_hafnia_less_silica_eV": -1.333, "slab_gap_eV": 3.612}, "structure_from_the_learned_potentials": {"cell_angstrom": [10.5, 10.5, 28.0], "elements": "O O O O Si O O Si O O O Si O O Si O O Si O O O O O O O O O O Si O Si O Si O O Si O Si O O O O Si O Si O O Si O O Si Si Si O O Si O O O O O Si Si O Si Si O Si Si Si O O O O O O O O O O O Hf Hf O Hf Hf O O O O O O O O O O O O O Hf O Hf O Hf O O O Hf O O O O Hf O O O O O Hf O Hf O Hf Hf Hf Hf Hf Hf Hf Hf O O O Hf Hf O O Hf O O O Hf O Hf O Po O O Po Po O O O Po O O", "tags": "101111010100111100110011010010011000100010010101010101110000000101001001112111112221212111222121222222121211122211112212112111112122122222221112111111111111", "positions_angstrom": [[1.279, 1.738, 10.04], [8.316, 8.392, 5.419], [3.223, 2.876, 15.134], [2.771, 1.355, 12.29], [2.623, 2.152, 10.889], [6.08, 1.837, 12.634], [6.318, 6.711, 5.241], [6.424, 3.468, 12.836], [1.421, 1.264, 5.495], [6.248, 0.645, 10.267], [6.534, 1.057, 5.92], [5.37, 5.598, 5.932], [4.008, 9.674, 10.126], [4.381, 5.273, 9.64], [7.441, 8.638, 13.416], [0.051, 2.762, 12.703], [9.181, 1.003, 5.561], [1.27, 0.757, 8.792], [6.796, 9.798, 12.458], [8.45, 1.268, 11.714], [0.269, 9.429, 5.696], [5.67, 9.144, 5.728], [5.924, 4.35, 11.583], [3.159, 7.528, 8.836], [2.613, 5.385, 7.536], [6.465, 6.682, 10.489], [7.86, 4.992, 8.097], [8.038, 2.604, 7.278], [5.275, 5.684, 10.94], [3.978, 0.631, 5.696], [2.709, 4.539, 6.152], [9.041, 6.254, 10.048], [2.918, 7.114, 12.419], [3.137, 3.019, 6.449], [5.168, 0.045, 7.993], [8.206, 8.943, 8.32], [1.475, 9.701, 9.354], [0.126, 0.5, 6.078], [1.202, 4.577, 5.559], [2.591, 0.856, 7.865], [2.315, 3.748, 11.174], [9.595, 8.329, 7.741], [6.825, 8.054, 6.002], [4.315, 6.437, 11.982], [2.78, 1.459, 6.364], [3.937, 1.795, 9.983], [8.992, 4.563, 5.757], [7.946, 7.292, 10.716], [10.44, 6.802, 5.767], [8.06, 3.532, 12.958], [10.389, 5.257, 6.24], [2.71, 8.738, 9.838], [3.793, 6.082, 8.376], [6.145, 7.983, 14.184], [9.76, 3.826, 9.994], [6.915, 0.718, 11.733], [3.939, 5.173, 5.264], [8.042, 10.459, 7.754], [7.034, 8.044, 7.631], [0.086, 0.824, 7.691], [4.993, 6.322, 7.333], [9.786, 8.22, 6.126], [7.77, 4.099, 6.747], [8.109, 8.718, 9.913], [9.235, 4.966, 8.966], [4.812, 0.445, 9.543], [6.305, 4.276, 6.089], [5.329, 0.082, 6.37], [9.008, 2.174, 12.973], [7.97, 1.132, 6.642], [10.423, 5.112, 7.874], [1.76, 6.04, 12.794], [8.091, 9.03, 17.26], [9.913, 3.52, 19.004], [5.699, 7.019, 22.705], [9.684, 7.035, 19.155], [1.804, 9.866, 18.362], [9.002, 1.329, 14.315], [7.033, 0.453, 18.144], [6.193, 0.056, 15.234], [8.462, 1.768, 20.943], [1.742, 8.764, 22.331], [4.328, 0.016, 21.232], [6.956, 3.404, 18.708], [9.575, 3.518, 21.232], [5.69, 5.299, 18.446], [5.74, 5.262, 20.749], [4.394, 5.179, 17.052], [9.792, 10.47, 19.161], [3.243, 8.084, 13.707], [8.141, 7.014, 22.757], [2.889, 0.015, 22.756], [3.213, 5.266, 20.944], [9.494, 5.302, 17.135], [0.448, 7.017, 22.703], [4.677, 1.999, 16.983], [5.699, 3.515, 22.707], [0.491, 8.764, 20.746], [2.889, 3.515, 22.759], [1.741, 5.265, 22.331], [8.14, 0.015, 22.755], [6.994, 8.764, 22.333], [2.291, 8.045, 11.234], [1.742, 1.763, 22.331], [3.817, 0.383, 14.599], [0.49, 5.266, 20.745], [1.03, 10.026, 14.791], [5.652, 1.756, 18.675], [4.541, 7.108, 19.137], [3.212, 1.767, 20.943], [8.464, 8.765, 20.942], [8.461, 5.266, 20.941], [0.182, 8.739, 18.582], [8.464, 9.166, 14.539], [7.012, 7.03, 18.336], [2.908, 8.313, 16.201], [8.14, 3.517, 22.759], [5.74, 1.757, 20.749], [4.697, 9.031, 15.068], [0.489, 1.756, 20.747], [3.266, 8.508, 18.241], [7.032, 5.064, 16.775], [6.992, 1.764, 22.333], [6.392, 9.061, 18.564], [0.3, 1.673, 18.582], [3.21, 3.576, 17.159], [0.476, 5.5, 18.592], [5.323, 1.953, 15.122], [4.327, 3.516, 21.235], [8.305, 3.494, 17.282], [2.889, 7.015, 22.757], [5.74, 8.763, 20.749], [1.651, 4.762, 17.276], [9.578, 0.016, 21.23], [6.992, 5.265, 22.333], [3.212, 8.765, 20.942], [0.449, 3.517, 22.701], [4.327, 7.017, 21.232], [5.7, 0.016, 22.705], [0.448, 0.016, 22.703], [9.478, 1.709, 17.043], [8.122, 0.336, 15.922], [5.66, 3.718, 14.199], [9.578, 7.016, 21.23], [8.15, 7.587, 12.315], [1.246, 8.069, 15.019], [5.111, 8.788, 17.052], [1.731, 7.232, 18.664], [0.48, 4.53, 11.668], [2.047, 1.378, 14.246], [4.385, 3.548, 19.091], [2.011, 2.133, 17.921], [10.458, 8.019, 16.653], [8.182, 6.917, 16.604], [7.181, 2.274, 16.049], [4.635, 10.34, 19.115]]}, "structure_after_r2SCAN": {"cell_angstrom": [10.5, 10.5, 28.0], "elements": "O O O O Si O O Si O O O Si O O Si O O Si O O O O O O O O O O Si O Si O Si O O Si O Si O O O O Si O Si O O Si O O Si Si Si O O Si O O O O O Si Si O Si Si O Si Si Si O O O O O O O O O O O Hf Hf O Hf Hf O O O O O O O O O O O O O Hf O Hf O Hf O O O Hf O O O O Hf O O O O O Hf O Hf O Hf Hf Hf Hf Hf Hf Hf Hf O O O Hf Hf O O Hf O O O Hf O Hf O Po O O Po Po O O O Po O O", "tags": "101111010100111100110011010010011000100010010101010101110000000101001001112111112221212111222121222222121211122211112212112111112122122222221112111111111111", "positions_angstrom": [[1.247, 1.75, 10.018], [8.316, 8.392, 5.419], [3.242, 2.873, 14.781], [2.62, 1.322, 12.295], [2.586, 2.113, 10.907], [6.119, 1.783, 12.563], [6.318, 6.711, 5.241], [6.47, 3.43, 12.731], [1.421, 1.264, 5.495], [6.25, 0.621, 10.207], [6.534, 1.057, 5.92], [5.37, 5.598, 5.932], [4.005, 9.645, 10.13], [4.377, 5.219, 9.595], [7.365, 8.551, 13.331], [0.045, 2.664, 12.718], [9.181, 1.003, 5.561], [1.27, 0.757, 8.792], [6.811, 9.732, 12.344], [8.472, 1.217, 11.6], [0.269, 9.429, 5.696], [5.67, 9.144, 5.728], [6.001, 4.281, 11.446], [3.183, 7.54, 8.787], [2.613, 5.385, 7.536], [6.449, 6.663, 10.436], [7.86, 4.992, 8.097], [8.038, 2.604, 7.278], [5.296, 5.615, 10.874], [3.978, 0.631, 5.696], [2.709, 4.539, 6.152], [9.046, 6.235, 10.045], [2.901, 6.986, 12.315], [3.137, 3.019, 6.449], [5.168, 0.045, 7.993], [8.206, 8.943, 8.32], [1.482, 9.7, 9.352], [0.126, 0.5, 6.078], [1.202, 4.577, 5.559], [2.591, 0.856, 7.865], [2.285, 3.72, 11.144], [9.595, 8.329, 7.741], [6.825, 8.054, 6.002], [4.304, 6.296, 11.93], [2.78, 1.459, 6.364], [3.914, 1.757, 10.008], [8.992, 4.563, 5.757], [7.934, 7.263, 10.679], [10.44, 6.802, 5.767], [8.105, 3.481, 12.85], [10.389, 5.257, 6.24], [2.707, 8.718, 9.808], [3.793, 6.082, 8.376], [6.051, 7.883, 14.022], [9.764, 3.807, 9.967], [6.945, 0.66, 11.651], [3.939, 5.173, 5.264], [8.042, 10.459, 7.754], [7.034, 8.044, 7.631], [0.086, 0.824, 7.691], [4.993, 6.322, 7.333], [9.786, 8.22, 6.126], [7.77, 4.099, 6.747], [8.111, 8.7, 9.908], [9.235, 4.966, 8.966], [4.79, 0.426, 9.538], [6.305, 4.276, 6.089], [5.329, 0.082, 6.37], [9.0, 2.086, 12.899], [7.97, 1.132, 6.642], [10.423, 5.112, 7.874], [1.702, 5.96, 12.698], [8.113, 8.823, 17.228], [9.803, 3.363, 18.647], [5.461, 6.884, 22.352], [9.414, 6.879, 18.773], [1.455, 9.894, 18.079], [8.856, 1.219, 14.21], [6.838, 0.237, 17.826], [6.072, -0.045, 14.99], [8.224, 1.633, 20.589], [1.504, 8.63, 21.978], [4.09, -0.119, 20.879], [6.81, 3.255, 18.496], [9.338, 3.383, 20.879], [5.485, 5.171, 18.127], [5.502, 5.127, 20.396], [4.288, 5.02, 16.652], [9.535, 10.391, 18.839], [3.201, 7.974, 13.572], [7.903, 6.879, 22.404], [2.651, -0.12, 22.402], [2.975, 5.131, 20.59], [9.414, 5.16, 16.758], [0.21, 6.882, 22.35], [4.481, 1.81, 16.698], [5.461, 3.38, 22.354], [0.253, 8.629, 20.393], [2.652, 3.38, 22.406], [1.503, 5.13, 21.978], [7.902, -0.12, 22.402], [6.756, 8.629, 21.979], [2.276, 7.929, 11.144], [1.504, 1.628, 21.978], [3.668, 0.288, 14.503], [0.252, 5.131, 20.392], [0.876, 9.913, 14.418], [5.543, 1.637, 18.328], [4.274, 6.992, 18.786], [2.974, 1.632, 20.59], [8.226, 8.63, 20.589], [8.223, 5.131, 20.588], [-0.17, 8.639, 18.224], [8.358, 9.03, 14.498], [6.783, 6.883, 18.092], [2.698, 8.352, 15.997], [7.902, 3.382, 22.406], [5.502, 1.622, 20.396], [4.57, 8.946, 14.877], [0.251, 1.622, 20.394], [3.01, 8.507, 18.019], [6.937, 4.922, 16.606], [6.754, 1.629, 21.98], [6.205, 8.863, 18.341], [0.257, 1.42, 18.18], [3.097, 3.44, 16.795], [0.32, 5.395, 18.285], [5.222, 1.872, 14.85], [4.089, 3.382, 20.882], [8.2, 3.361, 17.094], [2.652, 6.88, 22.404], [5.502, 8.628, 20.396], [1.581, 4.63, 17.105], [9.34, -0.119, 20.877], [6.754, 5.13, 21.98], [2.974, 8.63, 20.589], [0.211, 3.382, 22.348], [4.09, 6.882, 20.879], [5.462, -0.118, 22.352], [0.21, -0.119, 22.35], [9.3, 1.521, 16.82], [7.959, 0.192, 15.805], [5.692, 3.698, 14.07], [9.34, 6.881, 20.877], [8.137, 7.505, 12.279], [1.126, 7.999, 14.747], [4.976, 8.628, 16.81], [1.474, 7.212, 18.365], [0.45, 4.426, 11.654], [1.92, 1.317, 14.294], [4.157, 3.389, 18.725], [1.648, 1.89, 16.865], [10.324, 7.858, 16.309], [8.059, 6.764, 16.428], [7.001, 2.138, 15.934], [4.382, 10.206, 18.785]]}, "run_times": ["melt and quench of 2 cells with the learned potential PET-MAD, 64 runs (156 atoms): 1,996 to 5,693 s each on 4 vCPUs (AMD EPYC, Intel Xeon).", "r²SCAN relaxation, 128 runs (156 atoms): 351 to 2,498 s each on 16 vCPUs (AMD EPYC, Intel Xeon).", "HSE06 single point, 4 runs (156 atoms): 860 to 1,402 s each on 16 vCPUs (AMD EPYC, Intel Xeon)."]}